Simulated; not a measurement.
{"formula": "MnAu", "space_group": "P4/mmm", "property": "relaxed structure and formation energy", "method": {"name": "r²SCAN", "program": "our DFT code", "known_error": "On magnetic metals in our tests, it missed measured formation enthalpies by 0.08 eV per atom and volumes by 2% on average. Its competing phases and elements may have used any of our builds. Put on one zero, their energies agreed within 0.13 meV per atom in nine of ten, but about one magnetic run in fifty ended in another state."}, "notes": ["A learned potential took the relaxation's first steps, and DFT finished it. No distortion of lower symmetry was looked for, except any that an order of spins or orbitals brings, so the crystal may be unstable against one.", "The values with spin–orbit coupling rest on a further run, with no atom moved and the spins started along c. All the others leave it out. In our tests on six compounds, our DFT code and VASP differed by 0.01 eV per atom on average in the coupling's effect on the formation energy.", "The hull is built from a list of measured and predicted phases of these elements, in the same method. Most of those were relaxed by a learned potential and then loosely by DFT, which in a few left the potential's cell as it was.", "In our tests the cohesive energies of 22 transition metals missed by 0.4 eV per atom on average, and a compound carries its elements' errors in proportion.", "The states at the Fermi level are averaged over about 0.1 eV.", "The formation energy is relative to antiferromagnetic δ-Mn (lower in r²SCAN than its usual form) and fcc Au.", "r²SCAN can give a metal moments that are too large, or that the real one lacks, and can choose the wrong order.", "r²SCAN's large moments on Mn made several metals' volumes over 5% too large in our tests."], "structure": {"cell": {"a": 3.279, "c": 3.061}, "sites": [["Mn", "1a", 0, 0, 0], ["Au", "1d", 0.5, 0.5, 0.5]], "relaxed_in": "r²SCAN", "before_relaxation": {"source": "a calculated one from the Alexandria database", "space_group": "Pmma", "cell": {"a": 4.604, "b": 3.067, "c": 4.704}, "sites": [["Mn", "2e", 0.25, 0, 0.2145], ["Au", "2f", 0.25, 0.5, 0.712]]}}, "values": {"formation_energy_eV_per_atom": -0.345, "energy_above_hull_meV_per_atom": 0, "cohesive_energy_eV_per_atom": 3.67, "band_gap_eV": 0.0, "states_at_fermi_level_per_eV_per_atom": 0.34, "unenhanced_sommerfeld_coefficient_mJ_per_K2_per_mol_of_atoms": 0.81, "density_g_per_cm3": 12.71, "volume_Å3_per_atom": 16.45, "magnetic_order": "antiferromagnetic", "kind_of_order_is_decided_in_this_method": true, "net_moment_μB_per_formula_unit": 0.0, "formation_energy_with_spin_orbit_eV_per_atom": -0.362, "band_gap_with_spin_orbit_eV": 0.0, "states_at_fermi_level_with_spin_orbit_per_eV_per_atom": 0.35, "dimensions_of_bonding": 3, "is_polar": false, "nearest_neighbours_Å": {"Mn–Au": 2.78}, "neighbours": {"Mn": "8 Au at 2.78 Å and 6 Mn (2 at 3.06 and 4 at 3.28 Å)", "Au": "8 Mn at 2.78 Å and 6 Au (2 at 3.06 and 4 at 3.28 Å)"}, "lowest_mixture_of_other_formulas": [{"formula": "Mn2Au3", "space_group": "I4/mmm", "share_of_atoms": 0.625, "formation_energy_eV_per_atom": -0.326, "structure_is_from": "Alexandria"}, {"formula": "Mn2Au", "space_group": "I4/mmm", "share_of_atoms": 0.375, "formation_energy_eV_per_atom": -0.344, "structure_is_from": "the Materials Project"}], "energy_above_that_mixture_meV_per_atom": -12}, "measured": ["Measured on AuMn (phase not stated): band gap 0 eV (metallic, no gap)."], "notes_on_the_results": {"notes": ["The crystal's relaxation began in space group Pmma with 4 atoms in the primitive cell, and ended within 0.03 Å of the higher symmetry of space group P4/mmm.", "No other structure of this formula was found to lie lower.", "The relaxed crystal is itself among the listed phases, one from the Materials Project, and the Materials Project or the COD lists a sample in that entry's space group, which needn't be the relaxed crystal's."]}, "run_times": {"relaxation_and_ground_state": ["The learned potential PET-OMat, first guess at the structure, which DFT may not use (4 atoms): 9 s on 4 vCPUs (AMD EPYC).", "Our DFT code, r²SCAN single point, 9 runs (spin-polarised): from 11 s (4 atoms, 144 k-points) to 31 s (8 atoms, 350 k-points, light settings) on 4 vCPUs (Intel Xeon), summing to 3.1 min.", "Our DFT code, r²SCAN single point, 5 runs (spin-polarised): from 11 s (8 atoms, 324 k-points, light settings) to 16 s (8 atoms, 360 k-points, light settings) on 16 vCPUs (Intel Xeon), summing to 61 s.", "Our DFT code, r²SCAN relaxation, 6 runs (spin-polarised): from 14 s (4 atoms, 560 k-points, 7 steps) to 75 s (4 atoms, 3,146 k-points, 11 steps) on 16 vCPUs (Intel Xeon), summing to 4.2 min.", "Our DFT code, r²SCAN single point with band energies (4 atoms, 3,120 k-points, bands at 525 k-points, spin-polarised): 37 s on 16 vCPUs (Intel Xeon).", "Our DFT code, r²SCAN single point with density of states (4 atoms, 2,250 k-points, spin-polarised): 17 s on 16 vCPUs (Intel Xeon).", "Our DFT code, r²SCAN+SOC single point with density of states (4 atoms, 2,250 k-points): 59 s on 16 vCPUs (Intel Xeon).", "Together these used 2.1 vCPU-hours."]}}